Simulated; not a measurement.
{"formula": "GaAlSe3", "space_group": "Cc", "property": "surface energy and band edges", "of": {"face": "(1 1 0)", "terminations": ["Se, with Ga at 0.65 Å beneath it as cut", "Se, with Se at 0.93 Å and Ga at 1.27 Å beneath it as cut"]}, "method": {"name": "r²SCAN+rVV10 on a slab, with HSE06 for the band edges that are marked so", "program": "dft", "known_error": "We haven't tested such a face's values against measurement."}, "notes": ["The surface stress is rough: in our test on one face of a metal, it went from 0.8 to 1.9 N/m with the mesh and the thickness.", "The cut breaks 4.5 Ga–Se (2.34 to 2.46 Å) bonds per nm², for the two new faces together.", "The slab's two sides differ, so its energy and stress are their means, and any pair of numbers is in the order of the terminations.", "The slab is bare and stoichiometric. A learned potential (PET-OMat) chose its cut and starting positions, from which r²SCAN+rVV10 relaxed it, with its middle held. A reconstruction may have been missed.", "The remaining notes are on the crystal's structure and ground state.", "The gap in r²SCAN+rVV10 is typically 20 to 30% too narrow, by our tests."], "caution": "Some of these results are doubtful; see the notes after them.", "values": {"mean_surface_energy_J_per_m2": 0.81, "ionisation_energy_eV": null, "electron_affinity_eV": null, "mean_tensile_surface_stress_averaged_over_directions_N_per_m": 0.0, "outer_atoms_move_out_from_slab_middle_A": [{"Se": 0.12}, {"Se": 0.12}]}, "structure": {"cell": {"a": 6.671, "b": 11.716, "c": 6.65, "beta": 108.49}, "sites": [["Ga", "4a", 0, 0.2474, 0], ["Al", "4a", 0.0306, 0.4149, 0.5039], ["Se", "4a", 0.3705, 0.0779, 0.6206], ["Se", "4a", 0.3886, 0.2572, 0.1124], ["Se", "4a", 0.3965, 0.4163, 0.6419]], "relaxed_in": "r²SCAN+rVV10", "starting_structure": "a calculated one, made by putting other elements into a structure from the Materials Project or the Crystallography Open Database and relaxing it with the learned potential PET-OMat", "slab": {"atoms": 40, "thickness_A": 22.3, "surface_cell": {"a": 6.65, "b": 6.74, "gamma": 99.0}}}, "ground_state": {"method": "r²SCAN+rVV10", "program": "dft", "energy_above_hull_meV_per_atom": 5, "magnetic_order": "none"}, "notes_on_the_results": {"notes": ["Once relaxed, the slab seems to have an electric field inside, which tilts its levels from one face to the other. So its levels are unreliable, and aren't given as values.", "The slab has next to no gap, because its faces have states of their own or charge passes between them. Moments or a larger reconstruction could open a gap and lower the energy.", "Another cut of this face, which the learned potential puts about as low or lower, wasn't calculated to the end or failed a check."]}, "run_times": {"this_property": ["The learned potential PET-OMat, first guess at the structure, which DFT may not use (10 atoms): 8 s on 4 vCPUs (Intel Xeon).", "The learned potential PET-OMat, screening and relaxations of candidate slabs, 4 runs (at most 128 atoms): from 44 s (1 face) to 6.3 min (15 faces) on 16 vCPUs (AMD EPYC), summing to 14 min.", "r²SCAN+rVV10 single point, 20 runs: from 15 s (40 atoms, 12 k-points, cell with vacuum) to 5.2 min (80 atoms, 45 k-points, cell with vacuum) on 16 vCPUs (AMD EPYC), summing to 27 min.", "r²SCAN+rVV10 single point, 6 runs: from 14 s (10 atoms, 64 k-points) to 28 s (30 atoms, 4 k-points, cell with vacuum) on 4 vCPUs (AMD EPYC), summing to 2.0 min.", "r²SCAN+rVV10 relaxation in a fixed cell, 7 runs (cell with vacuum): from 29 s (30 atoms, 9 k-points, 5 steps) to 2.4 min (40 atoms, 36 k-points, 6 steps) on 16 vCPUs (AMD EPYC), summing to 7.1 min.", "r²SCAN+rVV10 single point with band energies, 3 runs (40 atoms, bands at 20 k-points, cell with vacuum): from 53 s (12 k-points) to 2.1 min (81 k-points) on 16 vCPUs (AMD EPYC), summing to 4.3 min.", "r²SCAN+rVV10 single point with band energies, 2 runs (10 atoms, bands at 1 k-point): 10 s (30 k-points) and 11 s (36 k-points) on 4 vCPUs (AMD EPYC).", "HSE06 single point with band energies (10 atoms, 36 k-points, bands at 2 k-points): 21 s on 16 vCPUs (AMD EPYC).", "HSE06 single point, 3 runs (30 atoms, cell with vacuum): from 36 s (4 k-points) to 2.6 min (12 k-points) on 16 vCPUs (AMD EPYC), summing to 3.8 min.", "Together these used 15 vCPU-hours.", "These runs were for 7 cuts of its faces together."]}}